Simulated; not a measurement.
{"formula": "Bi5O7I", "space_group": "Ibca", "property": "relaxed structure and formation energy", "method": {"name": "r²SCAN+rVV10", "program": "dft", "known_error": "On layered crystals in our tests, it missed measured formation enthalpies by 0.08 eV per atom and volumes by 1.9% on average. Its competing phases and elements may have used any of our builds. Put on one zero, their energies agreed within 0.13 meV per atom in nine of ten, but about one magnetic run in fifty ended in another state."}, "notes": ["The values with spin–orbit coupling rest on a further run, with no atom moved. All the others leave it out. In our tests on four compounds of Pb, formation energies lay 0.12 eV per atom below measured enthalpies on average without the coupling, and 0.03 below with it.", "The hull is built from a list of measured and predicted phases of these elements, in the same method. Most of those were relaxed by a learned potential and then loosely by DFT, which in a few left the potential's cell as it was.", "Without spin–orbit coupling, which lowers free atoms of Tl, Pb, Bi and Po, the cohesive energy is too high.", "A label such as Bi1 counts that element's sites, in the structure's order.", "The formation energy is relative to rhombohedral Bi, O₂ molecules and solid I₂.", "Without spin–orbit coupling, a wide gap in r²SCAN+rVV10 of an oxide of Bi is typically within about 10% of the measured edge of absorption.", "With spin–orbit coupling a gap in r²SCAN+rVV10 is usually too narrow, so it needn't be nearer the real one than the gap without."], "caution": "Some of these results are doubtful; see the notes after them.", "structure": {"cell": {"a": 5.338, "b": 16.272, "c": 22.918}, "sites": [["Bi", "8e", 0, 0.25, 0.2001], ["Bi", "16f", 0.0285, 0.0737, 0.3112], ["Bi", "16f", 0.032, 0.081, 0.56], ["O", "8c", 0.2387, 0, 0.25], ["O", "16f", 0.0687, 0.064, 0.6511], ["O", "16f", 0.0891, 0.0426, 0.4484], ["O", "16f", 0.2238, 0.1702, 0.2548], ["I", "8e", 0, 0.25, 0.4131]], "relaxed_in": "r²SCAN+rVV10", "before_relaxation": {"source": "a measured one from the Crystallography Open Database", "space_group": "Ibca", "cell": {"a": 5.344, "b": 16.265, "c": 23.02}, "sites": [["Bi", "8e", 0, 0.25, 0.2005], ["Bi", "16f", 0.0235, 0.0738, 0.3104], ["Bi", "16f", 0.0303, 0.0808, 0.5611], ["O", "8c", 0.236, 0, 0.25], ["O", "16f", 0.059, 0.0678, 0.6515], ["O", "16f", 0.09, 0.0408, 0.4471], ["O", "16f", 0.226, 0.1705, 0.2541], ["I", "8e", 0, 0.25, 0.4113]]}}, "values": {"formation_energy_eV_per_atom": -1.319, "energy_above_hull_meV_per_atom": 0, "cohesive_energy_eV_per_atom": 3.94, "band_gap_eV": 3.15, "gap_is_direct": false, "least_direct_gap_eV": 3.24, "density_g_per_cm3": 8.57, "volume_Å3_per_atom": 19.14, "magnetic_order": "none", "formation_energy_with_spin_orbit_eV_per_atom": -1.156, "band_gap_with_spin_orbit_eV": 2.54, "least_direct_gap_with_spin_orbit_eV": 2.64, "dimensions_of_bonding": 3, "is_polar": false, "nearest_neighbours_Å": {"Bi–O": 2.12, "O–I": 3.5}, "neighbours": {"Bi1": "4 O (2 at 2.16 and 2 at 2.22 Å), 2 Bi at 3.51 Å and 2 I at 3.72 Å [2 more O at 3.25 Å]", "Bi2": "6 O at 2.16 to 2.72 Å, 9 Bi at 3.59 to 3.89 Å and 1 I at 3.70 Å [3 more O at 3.20 to 3.71 Å]", "Bi3": "4 O (2 at 2.12, 1 at 2.13 and 1 at 2.65 Å), 6 Bi at 3.60 to 3.89 Å and 1 I at 3.77 Å [1 more O at 3.38 Å]", "O1": "4 Bi (2 at 2.16 and 2 at 2.41 Å)", "O2": "3 Bi (1 at 2.12, 1 at 2.32 and 1 at 2.46 Å)", "O3": "3 Bi (1 at 2.12, 1 at 2.13 and 1 at 2.65 Å, the nearest two 124° apart)", "O4": "4 Bi (3 at 2.16 to 2.28 and 1 at 2.72 Å)", "I": "2 O at 3.50 Å and 6 Bi (2 at 3.70, 2 at 3.72 and 2 at 3.77 Å)"}, "lowest_mixture_of_other_formulas": [{"formula": "Bi3O4I", "space_group": "Pna2_1", "share_of_atoms": 0.615, "formation_energy_eV_per_atom": -1.283, "structure_is_by_analogy": true}, {"formula": "Bi2O3", "space_group": "P2_1/c", "share_of_atoms": 0.385, "formation_energy_eV_per_atom": -1.346, "structure_is_from": "the Materials Project"}], "energy_above_that_mixture_meV_per_atom": -12}, "measured": ["Measured at an unlisted temperature: a = 5.344 Å, b = 16.265 Å and c = 23.020 Å (Zeitschrift für Kristallographie 216, 230, 2001; COD 8104133). The relaxed volume is 0.5% smaller. In the measured cell, the relaxed fractional coordinates put every atom within 0.09 Å of its measured place.", "Measured: band gap 2.59 eV (orthorhombic, powder, UV-Vis diffuse reflectance).", "Measured: volume 19.24 Å³/atom (diffraction)."], "notes_on_the_results": {"notes": ["DFT reaches this structure both by itself and after a learned potential has taken the relaxation's first steps. No distortion of lower symmetry was looked for, except any that an order of spins or orbitals brings, so the crystal may be unstable against one.", "Through its 4 O and 2 I, Bi1 shares edges with 8 Bi, and corners with 6 Bi (Bi–I–Bi 69 to 126°). Through its 6 O and 1 I, Bi2 shares edges with 9 Bi, and corners with 3 Bi. Through its 4 O and 1 I, Bi3 shares edges with 3 Bi, and corners with 7 Bi (Bi–O/I–Bi 69 to 161°).", "The strongest bonds, judged by their lengths, form a three-dimensional network, which would be layers without the Bi–O bonds of 2.65 Å or more.", "Another structure of this formula, one from the Materials Project in space group C2/m, lies 12 meV per atom above the crystal.", "The relaxed crystal is itself among the listed phases, one from the Materials Project, and the Materials Project or the COD lists a sample in its space group.", "No moments survive from a start with parallel spins.", "The band gap is indirect, from a point near k = (0.35, 0, 0.04) to Γ. The least direct gap lies at a point near k = (0.39, 0, 0). Here k is in the reciprocal axes of the conventional cell.", "Its band edges weren't searched for again with spin–orbit coupling, so its gap with that may be too wide."]}, "run_times": {"relaxation_and_ground_state": ["The learned potential PET-MAD, first guess at the structure, which DFT may not use (52 atoms): 16 s on 4 vCPUs (Intel Xeon).", "r²SCAN+rVV10 single point, 2 runs (52 atoms, 12 k-points, spin-polarised): 49 to 56 s each on 4 vCPUs (AMD EPYC 9R45).", "r²SCAN+rVV10 single point (52 atoms, 16 k-points): 15 s on 16 vCPUs (Intel Xeon).", "r²SCAN+rVV10 relaxation, 2 runs (52 atoms): 25 s (16 k-points, 6 steps) and 1.8 min (12 k-points, 8 steps) on 16 vCPUs.", "r²SCAN+rVV10 relaxation, 2 runs (52 atoms): 4 s (48 k-points, 2 steps) and 5 s (16 k-points, 7 steps) on one H100 GPU.", "r²SCAN+rVV10 single point with band energies, 2 runs (52 atoms, 12 k-points): 4 s (bands at 36 k-points) and 4 s (bands at 49 k-points) on one H100 GPU.", "r²SCAN+rVV10 single point with band energies (52 atoms, 12 k-points, bands at 25 k-points): 23 s on 16 vCPUs (AMD EPYC).", "r²SCAN+rVV10+SOC single point with band energies (52 atoms, 16 k-points, bands at 12 k-points): 5 s on one H100 GPU.", "Together these used 53 vCPU-minutes and 21 s of an H100."]}}